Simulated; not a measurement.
{"material": "amorphous SiO₂/largely crystalline HfO₂ with an oxide layer of Ge, at 10.9×10¹⁴ cations/cm²", "family": "thinner and thicker dipole layers between amorphous silica and largely crystalline hafnia", "design": {"dopant": "Ge", "codopant": null, "share": 50, "cations": 12}, "added_cations_1e14_per_cm2": {"Ge": 10.88}, "method": "Learned potentials made this structure. NEP89 quenched the two films, and PET-MAD relaxed them, and then, with every mass set to 25 u, melted the middle of the stack at 5000 K, held it at 3200 K for 4.5 ps, cooled it to 1400 K in 9 ps and then to 100 K, and relaxed it. r²SCAN at 500 eV (PAW, Γ point, dipole correction) then relaxed it for up to 12 steps, towards 0.12 eV/Å. Atoms tagged 0 stayed where the potentials put them, and those tagged 2 moved as one body. The undoped stacks' and crystalline oxides' values were calculated beforehand in the DFT code, with the same PAW files. A threshold shift is the vacuum step of a blank, which is the same stack with a layer of HfO₂, less this stack's. The blank's layer has as many cations as this one. What HSE06 adds to the blank is taken from a blank with eight. No cell was tested for whether bonds still join the silica to the hafnia.", "check_against_measurements": "At this dose the method failed its check. With La, Al and Y, mean shifts from the blank were 0.37 V off, where predicting no shift gives 0.29, though the three came out in the measured order. From the stack with no layer, which wasn't the check's zero, they were 0.20 V off. The measured values were interpolated or scaled from other doses, and the other elements and quantities are unchecked at this one. No measured shift was compared for Ge.", "limits": "There is no silicon channel, gate metal or fixed charge, and the layer was put at the interface by hand. The potentials have no explicit long-range electrostatics. PET-MAD's energies favour large dipoles more than r²SCAN's do, so it probably exaggerates differences between layers. The slab's free faces can set its gap. The melt's height is fixed by an assumed volume for each oxide, which the added thickness mostly repeats.", "note": "This is one small glass. Its step scatters from glass to glass by 0.6 to 1.2 V, depending on the layer, so only the mean of many is a prediction. A state's shares are as the DFT code divides it among the atoms, and another division would give other shares.", "zero_of_the_shifts": "The blank only adds HfO₂ to HfO₂, which should shift nothing, yet its vacuum step lies 0.41 ± 0.05 V from that of the stack with no layer, for an unknown cause. So the zero of these shifts is unsure by about that much, and those from the blank were mostly more negative than the measured ones. This layer's mean shift is negative from the blank and positive from the stack with no layer, so the calculation doesn't show which way it moves a threshold.", "threshold_shift_of_all_cells_V": {"mean": -0.323, "standard_error": 0.074, "cells": 127, "mean_from_the_stack_with_no_layer": 0.088}, "r2SCAN": {"vacuum_step_hafnia_less_silica_eV": -2.595, "slab_gap_eV": 3.205, "highest_filled_state_shares": {"O": 0.95, "Si": 0.0, "Hf": 0.01, "Ge": 0.03}, "lowest_empty_state_shares": {"O": 0.39, "Si": 0.0, "Hf": 0.6, "Ge": 0.0}, "threshold_shift_V": 0.909, "largest_force_left_eV_per_angstrom": 0.089, "dopants": {"Ge": {"effective_coordination_number": 4.05, "oxygen_bond_angstrom": 1.76, "share_of_its_oxygens_on_Si": 0.26, "share_of_its_oxygens_on_Hf": 0.47}}, "Si_O_Si_bridges": 42, "oxygens_on_one_Si": 12, "O_O_bonds": 0}, "structure_from_the_learned_potentials": {"cell_angstrom": [10.5, 10.5, 31.0], "elements": "O O O O O Si O Si O O O O Si O Si O Si O Si O O O O Si O Si Si Si O Si O O O Si O Si Si O Si Si O O Si O O Si O Si O O O O O O O Si Si O O O O Si O O O O O O Si O O Si O Hf O O O O Hf Hf O O Hf O O Hf O O Hf O Hf O O O O O Hf O Hf O O O O O O O Hf O O O Hf Hf Hf O O Hf O Hf Hf O O O Hf Hf Hf O O O O O O Hf Hf Hf O O Hf O O O O O O Hf O Ge O O Ge O Ge O Ge O Ge O O O Ge O O O O Ge O Ge O O O Ge O O O O O Ge Ge Ge O O", "tags": "000101110101011001100000000101101110000000101101110011000101111110111101122221211211221121212222121122221221211221121212221111222112111211111212111111111111111111111111111111111111", "positions_angstrom": [[1.98, 3.914, 8.187], [7.871, 2.614, 8.304], [5.545, 5.747, 6.808], [5.318, 8.166, 10.656], [4.013, 0.08, 6.228], [4.282, 3.723, 16.257], [3.691, 5.61, 10.614], [0.587, 5.607, 11.693], [9.98, 6.447, 5.427], [8.269, 3.731, 10.625], [4.756, 4.007, 8.576], [6.303, 1.452, 19.192], [0.583, 4.335, 8.916], [6.963, 10.026, 9.82], [4.137, 8.809, 11.554], [0.914, 9.46, 9.166], [7.845, 2.907, 6.689], [1.3, 3.004, 12.692], [2.083, 10.473, 9.767], [8.814, 4.104, 6.168], [8.344, 1.584, 5.854], [6.611, 7.559, 8.486], [1.002, 4.284, 5.773], [5.262, 9.753, 6.844], [1.362, 9.98, 6.652], [8.335, 0.04, 6.376], [10.143, 5.045, 6.267], [8.146, 10.31, 10.867], [5.351, 8.254, 6.221], [8.988, 7.564, 11.709], [10.366, 5.081, 14.68], [2.798, 0.661, 8.48], [0.229, 8.591, 20.569], [4.172, 1.892, 14.073], [3.179, 1.336, 12.943], [9.176, 7.733, 6.065], [5.084, 4.227, 7.007], [10.095, 8.07, 7.362], [2.203, 3.553, 6.598], [0.196, 9.522, 7.717], [6.27, 3.27, 6.439], [4.989, 9.603, 8.431], [2.385, 2.208, 11.801], [9.394, 0.018, 7.631], [8.878, 1.153, 10.367], [4.45, 4.233, 10.177], [2.123, 1.965, 6.293], [3.423, 6.014, 12.177], [3.458, 4.97, 16.795], [5.916, 4.482, 10.843], [6.756, 10.362, 6.716], [8.835, 9.25, 5.447], [9.729, 0.62, 17.215], [4.833, 9.787, 12.635], [10.26, 2.956, 9.089], [2.582, 0.539, 6.881], [6.294, 7.138, 6.938], [3.103, 9.574, 10.613], [7.734, 7.048, 6.257], [4.492, 5.388, 13.208], [7.958, 6.387, 11.186], [7.403, 4.847, 11.406], [8.969, 8.912, 10.81], [3.419, 7.614, 12.322], [1.643, 1.176, 10.776], [10.331, 5.324, 7.869], [3.513, 3.065, 10.912], [0.971, 5.107, 10.226], [8.787, 2.586, 9.631], [7.265, 4.692, 13.041], [3.7, 4.014, 6.19], [6.023, 8.8, 9.367], [6.213, 6.883, 17.989], [1.88, 7.361, 24.046], [5.377, 0.678, 25.573], [0.129, 0.992, 23.747], [5.376, 3.485, 25.511], [7.215, 3.716, 19.974], [8.88, 2.111, 24.041], [4.951, 3.213, 19.857], [8.139, 8.518, 19.14], [1.877, 0.678, 25.568], [10.428, 3.312, 21.186], [3.932, 8.498, 15.022], [5.381, 8.738, 25.519], [5.381, 7.362, 24.05], [5.456, 7.522, 22.003], [0.93, 1.614, 21.543], [3.63, 10.027, 25.145], [2.271, 10.048, 21.587], [0.131, 10.029, 25.143], [8.907, 7.465, 22.046], [3.629, 0.993, 23.753], [8.88, 5.926, 25.571], [5.375, 5.925, 25.573], [7.134, 8.77, 23.568], [10.249, 6.627, 15.837], [0.129, 6.245, 23.751], [7.093, 1.056, 21.008], [6.306, 9.616, 17.321], [1.878, 5.925, 25.566], [3.629, 6.245, 23.751], [1.876, 3.485, 25.506], [7.129, 6.246, 23.758], [8.686, 2.269, 21.873], [3.623, 3.515, 23.556], [0.127, 4.774, 25.135], [5.13, 4.668, 21.453], [0.129, 8.765, 23.565], [5.708, 2.198, 21.797], [0.115, 6.469, 21.434], [3.625, 4.775, 25.137], [5.378, 2.111, 24.044], [8.622, 10.12, 21.387], [2.011, 7.195, 21.993], [7.131, 10.028, 25.149], [3.32, 2.126, 20.174], [1.878, 2.11, 24.037], [3.97, 8.832, 21.224], [1.883, 8.736, 25.515], [8.878, 3.487, 25.51], [0.124, 3.516, 23.552], [4.087, 6.162, 18.253], [7.226, 4.54, 21.714], [0.143, 10.229, 21.76], [8.533, 7.607, 16.478], [7.127, 3.519, 23.558], [7.13, 0.996, 23.759], [8.881, 8.737, 25.523], [7.187, 6.263, 20.407], [0.412, 5.541, 17.298], [7.128, 4.776, 25.142], [7.243, 8.267, 21.269], [3.302, 5.56, 21.358], [2.065, 10.192, 16.504], [8.884, 0.679, 25.57], [6.035, 1.078, 17.222], [9.22, 4.917, 21.76], [5.554, 4.65, 18.468], [1.368, 4.787, 21.425], [5.662, 4.265, 15.503], [3.638, 8.769, 23.563], [10.246, 3.408, 19.272], [8.881, 7.364, 24.051], [1.243, 7.736, 15.282], [0.689, 10.326, 17.572], [9.439, 2.32, 14.074], [3.368, 4.696, 19.578], [5.736, 4.288, 13.754], [10.087, 3.009, 16.433], [10.399, 3.677, 13.622], [3.449, 2.926, 15.084], [9.196, 1.573, 15.73], [8.737, 8.012, 13.27], [2.588, 0.588, 20.088], [4.629, 2.552, 17.378], [5.394, 2.63, 13.305], [3.129, 7.691, 17.489], [8.147, 9.593, 13.819], [3.766, 7.136, 20.13], [6.684, 9.11, 14.675], [7.678, 0.024, 12.404], [3.78, 9.919, 19.556], [7.117, 5.338, 18.841], [10.013, 6.379, 19.549], [9.877, 8.042, 19.122], [9.904, 4.667, 12.253], [7.496, 1.772, 16.235], [8.319, 4.922, 17.672], [2.558, 8.515, 16.099], [1.061, 0.415, 19.204], [0.018, 7.098, 11.586], [1.922, 5.591, 12.591], [5.942, 9.845, 21.138], [9.214, 10.402, 14.881], [5.062, 9.578, 14.336], [9.937, 4.144, 17.728], [7.271, 8.204, 17.488], [0.26, 8.587, 17.749], [4.813, 0.7, 15.062]]}, "structure_after_r2SCAN": {"cell_angstrom": [10.5, 10.5, 31.0], "elements": "O O O O O Si O Si O O O O Si O Si O Si O Si O O O O Si O Si Si Si O Si O O O Si O Si Si O Si Si O O Si O O Si O Si O O O O O O O Si Si O O O O Si O O O O O O Si O O Si O Hf O O O O Hf Hf O O Hf O O Hf O O Hf O Hf O O O O O Hf O Hf O O O O O O O Hf O O O Hf Hf Hf O O Hf O Hf Hf O O O Hf Hf Hf O O O O O O Hf Hf Hf O O Hf O O O O O O Hf O Ge O O Ge O Ge O Ge O Ge O O O Ge O O O O Ge O Ge O O O Ge O O O O O Ge Ge Ge O O", "tags": "000101110101011001100000000101101110000000101101110011000101111110111101122221211211221121212222121122221221211221121212221111222112111211111212111111111111111111111111111111111111", "positions_angstrom": [[1.98, 3.914, 8.187], [7.871, 2.614, 8.304], [5.545, 5.747, 6.808], [5.272, 8.064, 10.608], [4.013, 0.08, 6.228], [4.446, 3.518, 16.276], [3.714, 5.544, 10.656], [0.636, 5.519, 11.704], [9.98, 6.447, 5.427], [8.28, 3.663, 10.649], [4.756, 4.007, 8.576], [6.538, 1.233, 19.157], [0.583, 4.335, 8.916], [6.936, 9.961, 9.918], [4.142, 8.718, 11.551], [0.914, 9.46, 9.166], [7.845, 2.907, 6.689], [1.48, 2.919, 12.77], [2.108, 10.439, 9.768], [8.814, 4.104, 6.168], [8.344, 1.584, 5.854], [6.611, 7.559, 8.486], [1.002, 4.284, 5.773], [5.262, 9.753, 6.844], [1.362, 9.98, 6.652], [8.335, 0.04, 6.376], [10.143, 5.045, 6.267], [8.19, 10.252, 10.877], [5.351, 8.254, 6.221], [9.044, 7.495, 11.682], [10.488, 4.945, 14.667], [2.798, 0.661, 8.48], [0.503, 8.351, 20.561], [4.317, 1.748, 14.05], [3.314, 1.214, 12.92], [9.176, 7.733, 6.065], [5.084, 4.227, 7.007], [10.095, 8.07, 7.362], [2.203, 3.553, 6.598], [0.196, 9.522, 7.717], [6.27, 3.27, 6.439], [4.989, 9.603, 8.431], [2.497, 2.117, 11.812], [9.394, 0.018, 7.631], [8.886, 1.097, 10.325], [4.48, 4.186, 10.181], [2.123, 1.965, 6.293], [3.456, 5.93, 12.22], [3.619, 4.743, 16.853], [5.939, 4.443, 10.855], [6.756, 10.362, 6.716], [8.835, 9.25, 5.447], [9.997, 0.467, 17.234], [4.931, 9.652, 12.62], [10.26, 2.956, 9.089], [2.582, 0.539, 6.881], [6.294, 7.138, 6.938], [3.103, 9.514, 10.634], [7.734, 7.048, 6.257], [4.506, 5.271, 13.258], [8.006, 6.323, 11.175], [7.427, 4.797, 11.406], [9.009, 8.849, 10.792], [3.459, 7.534, 12.372], [1.687, 1.126, 10.802], [10.331, 5.324, 7.869], [3.591, 2.988, 10.912], [1.022, 5.074, 10.226], [8.796, 2.548, 9.621], [7.305, 4.661, 13.041], [3.7, 4.014, 6.19], [6.0, 8.773, 9.372], [6.454, 6.685, 18.0], [2.182, 7.112, 24.023], [5.68, 0.429, 25.551], [0.432, 0.743, 23.724], [5.679, 3.236, 25.488], [7.489, 3.471, 19.96], [9.183, 1.862, 24.018], [5.231, 2.964, 19.806], [8.405, 8.281, 19.134], [2.18, 0.43, 25.546], [10.719, 3.088, 21.157], [4.211, 8.326, 15.099], [5.684, 8.49, 25.497], [5.683, 7.113, 24.027], [5.754, 7.278, 21.99], [1.266, 1.406, 21.544], [3.933, 9.778, 25.122], [2.541, 9.8, 21.61], [0.434, 9.78, 25.12], [9.193, 7.219, 22.029], [3.932, 0.744, 23.73], [9.182, 5.677, 25.548], [5.677, 5.676, 25.55], [7.436, 8.521, 23.545], [10.467, 6.488, 15.806], [0.432, 5.996, 23.728], [7.377, 0.82, 20.949], [6.56, 9.43, 17.34], [2.18, 5.676, 25.544], [3.932, 5.996, 23.728], [2.178, 3.237, 25.483], [7.431, 5.997, 23.735], [8.998, 2.012, 21.845], [3.925, 3.266, 23.533], [0.429, 4.526, 25.113], [5.417, 4.397, 21.45], [0.432, 8.517, 23.542], [6.02, 1.932, 21.785], [0.406, 6.238, 21.408], [3.928, 4.526, 25.114], [5.681, 1.862, 24.021], [8.905, 9.881, 21.363], [2.316, 6.966, 21.969], [7.433, 9.779, 25.126], [3.622, 1.862, 20.162], [2.181, 1.861, 24.015], [4.242, 8.579, 21.216], [2.185, 8.488, 25.492], [9.181, 3.238, 25.487], [0.427, 3.267, 23.53], [4.33, 5.95, 18.245], [7.507, 4.302, 21.691], [0.426, 10.016, 21.72], [8.74, 7.425, 16.449], [7.43, 3.27, 23.535], [7.432, 0.747, 23.737], [9.184, 8.489, 25.5], [7.47, 6.024, 20.4], [0.634, 5.4, 17.26], [7.43, 4.527, 25.119], [7.538, 8.033, 21.248], [3.602, 5.303, 21.339], [2.329, 9.988, 16.55], [9.187, 0.43, 25.548], [6.248, 0.874, 17.174], [9.514, 4.675, 21.742], [5.814, 4.44, 18.46], [1.653, 4.548, 21.417], [5.786, 4.122, 15.506], [3.941, 8.52, 23.541], [10.538, 3.234, 19.244], [9.183, 7.116, 24.028], [1.492, 7.569, 15.258], [0.932, 10.131, 17.584], [9.592, 2.177, 14.082], [3.633, 4.452, 19.578], [5.798, 4.203, 13.757], [10.337, 2.839, 16.418], [10.534, 3.544, 13.614], [3.597, 2.726, 15.119], [9.431, 1.41, 15.736], [8.838, 7.92, 13.25], [2.842, 0.35, 20.116], [4.85, 2.355, 17.388], [5.503, 2.542, 13.289], [3.332, 7.471, 17.516], [8.316, 9.506, 13.818], [4.074, 6.886, 20.127], [6.859, 9.006, 14.671], [7.822, -0.022, 12.444], [4.017, 9.666, 19.567], [7.372, 5.13, 18.829], [10.286, 6.149, 19.536], [10.148, 7.816, 19.11], [10.0, 4.514, 12.245], [7.735, 1.589, 16.266], [8.574, 4.72, 17.67], [2.797, 8.306, 16.117], [1.296, 0.155, 19.253], [0.064, 7.007, 11.588], [1.954, 5.517, 12.624], [6.231, 9.602, 21.103], [9.417, 10.245, 14.902], [5.236, 9.433, 14.303], [10.205, 3.98, 17.703], [7.505, 8.008, 17.483], [0.477, 8.391, 17.72], [5.004, 0.561, 15.02]]}, "run_times": ["melt and quench of 2 cells with the learned potential PET-MAD, 64 runs (180 atoms): 3,212 to 9,440 s each on 4 vCPUs (AMD EPYC, Intel Xeon).", "r²SCAN relaxation, 128 runs (180 atoms): 86 to 940 s each on 16 vCPUs (AMD EPYC, Intel Xeon).", "HSE06 single point, 4 runs (180 atoms): 495 to 1,134 s each on 16 vCPUs (AMD EPYC)."]}